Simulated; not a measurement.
{"formula": "CoNi4Zn5", "space_group": "P4/mmm", "property": "optical response and colour of a metal", "method": {"name": "r²SCAN", "program": "dft", "known_error": "In our tests on 21 metals, its reflectance near 633 nm missed the measured one by 4 percentage points in the median, but by 19 to 28 in copper, TiN and AuAl₂, and in an earlier test by 38 in VN."}, "notes": ["The spectrum is that of independent particles, without local fields or spin–orbit coupling. The free electrons' damping isn't calculated, but taken as 0.1 eV. The transitions between bands are smeared by 0.1 eV, and their lifetimes, which would smooth peaks and dips, are left out.", "A reflectance is a flat surface's at normal incidence, and the colour is that of its mirror reflection in daylight. They and ε are means over polarisations. The film is free-standing and has that mean ε, and the sunlight is AM1.5G. The sphere is far smaller than the wavelength, and a value for a range is a mean over photon energy.", "These are the figures of the magnetic order that is given, and can change much with that order. The plasma energy and colour can be far off if the moments are false.", "The lowest plasmon is taken as the first energy at which ε₁ rises through zero with an ε₂ under 2, or under 5 if that zero is sharp. The strongest peak of energy loss can lie far higher. Over 8 eV ε₁ often grazes zero, so the plasmon can be many eV wide, and another zero could have counted. Its energy hasn't been tested against measurement.", "The remaining notes are on the crystal's structure and ground state.", "r²SCAN puts the magnetic metals Cr, Fe and Co too low in energy beside many of their compounds, so one that has been made can seem unstable, most of all where that element is among its competing phases.", "r²SCAN can give a metal moments that are too large, or that the real one lacks, and can choose the wrong order."], "caution": "The crystal's structure or ground state is in some doubt; see the notes after the results.", "values": {"unscreened_plasma_energy_of_free_electrons_eV": 5.48, "least_unscreened_plasma_energy_over_polarisations_eV": 5.2, "polarisation_of_plasmon_and_onset": "along c", "lowest_plasmon_eV": 13.48, "interband_onset_eV": null, "reflectance_percent": {"450 nm": 44, "550 nm": 55, "633 nm": 61, "650 nm": 62}, "permittivity_at_633_nm": {"ε1": -7.8, "ε2": 15}, "interband_ε2": {"0.5 eV": 46, "0.75 eV": 52, "1 eV": 29, "1.25 eV": 22, "1.5 eV": 20, "2 eV": 14, "3 eV": 8.0, "5 eV": 7.1}, "plasmonic_quality_−ε1/ε2_at_633_nm": 0.52, "colour_CIELAB": {"L*": 79, "a*": 1, "b*": 12, "C*": 12}, "sunlight_absorbed_by_an_opaque_piece_percent": 38, "daylight_through_a_10_nm_film_percent": 35, "width_of_hyperbolic_range_eV": 0.0, "absorption_of_a_small_sphere_in_water_um2_per_um3": {"400 to 700 nm": 23, "700 to 1350 nm": 5.1}, "mean_interband_ε2_from_800_to_2500_nm": 33}, "structure": {"cell": {"a": 2.681, "c": 16.253}, "sites": [["Co", "1a", 0, 0, 0], ["Ni", "2g", 0, 0, 0.2033], ["Ni", "2g", 0, 0, 0.401], ["Zn", "1d", 0.5, 0.5, 0.5], ["Zn", "2h", 0.5, 0.5, 0.1051], ["Zn", "2h", 0.5, 0.5, 0.3024]], "relaxed_in": "r²SCAN", "starting_structure": "a calculated one from the Alexandria database"}, "ground_state": {"method": "r²SCAN", "program": "dft", "energy_above_hull_meV_per_atom": 20, "magnetic_order": "ferromagnetic", "kind_of_order_is_decided_in_this_method": false}, "notes_on_the_results": {"notes": ["The free electrons' plasma energy is 5.48 eV (5.2 across c and 6.0 along c). The plasmon is given for light polarised along c, where the crystal conducts best. That polarisation's ε₁ first rises through zero at 3.33 eV, but with an ε₂ of 8.0 that is too damped to count as a plasmon. The lowest zero that is sharp, or has little loss, is the plasmon at 13.48 eV.", "Up to 8 eV, the mean ε₂ of the transitions between bands has a local peak of 16 at 4.1 eV. For light polarised along c, the ε₂ of the transitions between bands is already over 1 at 0.3 eV, the lowest energy that is looked at, so no onset is given. A clear window, in which it stays under 1 just above the plasmon, is looked for only where the plasmon lies under 5 eV.", "At 633 nm, depending on the polarisation, it reflects 59% across c and 67% along c, a contrast of 9 points by the unrounded values.", "Between 0.5 and 5 eV, a small sphere of it in water absorbs with its most prominent peak at 3.04 eV, where its cross-section for each volume is 33 μm² per μm³ and ε is −1.8 + 8.2i for the polarisation that absorbs most. By 5 eV that cross-section has risen further, to 74. The sphere's plasmon needs ε₁ near −3.5 and a small ε₂.", "From 2.64 eV to 3.33 eV, ε₁ is negative for one polarisation and positive for another, and that is the widest of several such stretches. But to count as hyperbolic it has to be larger in size than ε₂ in both, and no such range is 0.05 eV wide. Within that stretch it comes nearest at 3.09 eV, where ε is 1.4 + 7.7i across c and −1.5 + 8.2i along c.", "The remaining notes are on the crystal's structure and ground state.", "The crystal's relaxation moved far from the starting structure.", "The magnetic order is undecided, since the lowest states are too close to rank with confidence."]}, "run_times": {"this_property": ["r²SCAN single point with independent-particle optics (10 atoms, 784 k-points, 142 bands, k·p interpolation between the k-points, spin-polarised): 7.5 min on 4 vCPUs (Intel Xeon)."]}}